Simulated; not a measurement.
{"formula": "KCu2NbSe4", "space_group": "Ama2", "property": "point defect", "of": {"defect": "Mg on Cu's site", "site": ["Cu", "4a", 0, 0, 0.2634]}, "method": {"name": "HSE06 supercell at one k-point, with the atoms held where r²SCAN+rVV10 left them after a search in PBEsol, and corrected for its size, with a higher spin's energy counted from its closed shell's by a second code", "program": "VASP 6.6.1, with our DFT code for the band gap and the permittivities, our DFT code for the energy of a higher spin against its closed shell, and pydefect 0.10.1 for the correction", "known_error": "Twenty donors' levels were 0.13 eV from measured ones on average, but the eight deeper than 0.1 eV were 0.3 off and the worst 1.2. None of those checks against measurement had a state whose energy was counted from its closed shell's by a second code, as one is here."}, "notes": ["Charges from +1 to −1 were calculated, in a supercell of 48 atoms whose images lie 9.5 Å apart. There, at one mean-value k-point, away from Γ, VASP relaxed twelve defect structures with PBEsol, and then, with r²SCAN+rVV10, the best at each charge that the defect held. A relaxation stops, often at its first step in the second functional, once it is predicted to gain under 4 meV more in the first or 8 meV in the second, and that gain is counted. One that runs out of steps may have up to 50 meV left. The size correction (after Kumagai and Oba) uses a static permittivity of 8.4 to 14.1 by axis. Of two sites it is on the one that is lowest at a charge of +1, by 0.10 eV in PBEsol. Its other charges were started only there, and on another site its levels may differ.", "The remaining notes are on the crystal's structure and ground state.", "r²SCAN+rVV10 puts Cu's and Ag's filled d levels too high, so such a compound's gap is typically 0.6 to 1.1 eV too narrow, and can close."], "structure": {"cell": {"a": 7.62, "b": 18.814, "c": 5.639}, "sites": [["K", "4b", 0.25, 0.1822, 0], ["Cu", "4a", 0, 0, 0.2634], ["Cu", "4b", 0.25, 0.3929, 0.2453], ["Nb", "4b", 0.25, 0.3895, 0.7454], ["Se", "4b", 0.25, 0.2868, 0.4904], ["Se", "4b", 0.25, 0.4972, 0.4972], ["Se", "8c", 0.0089, 0.1076, 0.4964]], "relaxed_in": "r²SCAN+rVV10", "starting_structure": "a measured one from the Crystallography Open Database"}, "values": {"host_band_gap_eV": 2.21, "stable_charges": [1, 0, -1], "transition_levels": [{"charges": "+1/0", "above_valence_band_eV": 1.5, "below_conduction_band_eV": 0.72}, {"charges": "0/-1", "above_valence_band_eV": 1.88, "below_conduction_band_eV": 0.33}]}, "ground_state": {"method": "r²SCAN+rVV10", "program": "our DFT code", "energy_above_hull_meV_per_atom": 0, "magnetic_order": "none"}, "notes_on_the_results": {"notes": ["VASP then ran HSE06 on four of the defect's structures and on the perfect cell, with the atoms held. Those are the states that were stable in r²SCAN or might become so, and the hybrid hasn't tested any other charge. The valence-band top is the perfect cell's highest level, moved by r²SCAN's step from its k-point to the true top, and the gap of 2.2 eV is HSE06's by our DFT code.", "As the Fermi level rises through the gap, the defect's charge goes from +1 to 0, then −1. (+1/0) lies 1.50 eV above the valence-band top and 0.72 eV below the conduction-band bottom. (0/−1) lies 1.88 eV above the valence-band top and 0.33 eV below the conduction-band bottom.", "At a charge of +1, it has 4 Se at 2.55 to 2.62 Å and 2 Nb at 3.10 Å, where Cu had 4 Se at 2.42 Å and 2 Nb at 2.82 Å, and lies 0.3 Å off the site. At a charge of 0, with one unpaired electron and 63% of the atoms' spin on one Nb, it has 4 Se at 2.53 to 2.59 Å, where Cu had 4 Se at 2.42 Å and 2 Nb at 2.82 Å (of which 2 Nb are now 3.14 Å away), and lies 0.3 Å off the site. At a charge of −1, with two unpaired electrons and 73% of the atoms' spin on two Nb, it has 4 Se at 2.54 to 2.59 Å and 2 Nb at 3.09 Å, where Cu had 4 Se at 2.42 Å and 2 Nb at 2.82 Å.", "Where a closed shell's last filled and first empty orbitals lay close in energy and were at least partly localised, our DFT code relaxed it in r²SCAN+rVV10 both without spin and as a triplet. For the charge of −1, where they lay 0.27 eV apart, the triplet was then relaxed in VASP too, and there it lies 0.14 eV lower than the closed shell, and so takes its place. So the spin at −1 is unsure in r²SCAN+rVV10. Our DFT code then ran HSE06 on both spins, each held at its own structure in r²SCAN+rVV10. The higher spin's energy is VASP's for the closed shell plus our DFT code's difference, and its atoms' spins are our DFT code's, by Hirshfeld's partition. In HSE06 the triplet at −1 is 0.41 eV lower than the closed shell, and takes its place. No state with opposed spins and no net moment was sought.", "With self-interaction taken out, the study in r²SCAN traps an electron 0.80 eV from the conduction-band bottom, at a charge of 0. Methods can differ by half an eV or more on such a carrier, even on one structure.", "Each charge's spin was chosen at a k-point that splits degenerate levels, and in PBEsol unless another came close there or a triplet was run as above, so a higher one may be the true one. Only the nearest neighbours are listed, so longer bonds may be left out."]}, "run_times": {"this_property": ["Our DFT code, r²SCAN single point, 2 runs (16 atoms): 21 s (24 k-points) and 43 s (120 k-points) on 4 vCPUs (AMD EPYC).", "Our DFT code, r²SCAN single point with band energies (16 atoms, 24 k-points, bands at 50 k-points): 20 s on 16 vCPUs (AMD EPYC).", "Our DFT code, r²SCAN single point with band energies (16 atoms, 24 k-points, bands at 18 k-points): 38 s on 4 vCPUs (AMD EPYC).", "Our DFT code, HSE06 single point with band energies (16 atoms, 36 k-points, bands at 3 k-points): 4.2 min on 16 vCPUs (AMD EPYC).", "Our DFT code, r²SCAN single point with band energies (16 atoms, 48 k-points, bands at 4 k-points): 33 s on 4 vCPUs (Intel Xeon).", "Our DFT code, r²SCAN DFPT Γ-point phonons, permittivity and Born charges with their ground state (16 atoms, 48 k-points, further k-points of its own for the field's response): 1.9 min on 16 vCPUs (AMD EPYC).", "Our DFT code, r²SCAN DFPT Γ-point phonons with their ground state (16 atoms, 162 k-points): 2.4 min on 16 vCPUs (AMD EPYC).", "pydefect, finite-size charge corrections, 23 runs: 2 to 6 s each on 4 vCPUs, summing to 74 s.", "Our DFT code, r²SCAN+rVV10 relaxation of a supercell's atoms, to compare its spins, 2 runs (48 atoms, 1 k-point): 2.6 min (3 steps) and 6.8 min (spin-polarised, 5 steps) on 4 vCPUs (Intel Xeon).", "Our DFT code, HSE06 single point of a supercell, to compare its spins, 2 runs (48 atoms, 1 k-point): 2.2 min and 5.2 min (spin-polarised) on 4 vCPUs (Intel Xeon).", "Its runs, timed or not, include those on the perfect crystal, and the semilocal search for the defect's structures."]}}